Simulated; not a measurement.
{"formula": "Ti5Si2As", "space_group": "I4/mcm", "property": "relaxed structure and formation energy", "method": {"name": "r²SCAN", "program": "dft", "known_error": "On alloys and other crystals with few anions or none in our tests, it missed measured formation enthalpies by 0.05 eV per atom and volumes by 1.5% on average. Its competing phases and elements may have used any of our builds. Put on one zero, their energies agreed within 0.13 meV per atom in nine of ten, but about one magnetic run in fifty ended in another state."}, "notes": ["A learned potential took the relaxation's first steps, and DFT finished it. No distortion of lower symmetry was looked for, except any that an order of spins or orbitals brings, so the crystal may be unstable against one.", "The hull is built from a list of measured and predicted phases of these elements, in the same method. Most of those were relaxed by a learned potential and then loosely by DFT, which in a few left the potential's cell as it was.", "In our tests the cohesive energies of 22 transition metals missed by 0.4 eV per atom on average, and a compound carries its elements' errors in proportion.", "The states at the Fermi level are averaged over about 0.1 eV.", "A label such as Ti1 counts that element's sites, in the structure's order.", "The formation energy is relative to ω-Ti (lower in r²SCAN than its usual form), diamond Si and black As (not its usual form).", "Our list of phases has no other structure of this formula, so none was compared."], "structure": {"cell": {"a": 6.501, "c": 11.642}, "sites": [["Ti", "4c", 0, 0, 0], ["Ti", "16l", 0.164, 0.664, 0.1495], ["Si", "8h", 0.3683, 0.8683, 0], ["As", "4a", 0, 0, 0.25]], "relaxed_in": "r²SCAN", "before_relaxation": {"source": "a calculated one from the Alexandria database", "space_group": "I4/mcm", "cell": {"a": 6.524, "c": 11.645}, "sites": [["Ti", "4c", 0, 0, 0], ["Ti", "16l", 0.1639, 0.6639, 0.1497], ["Si", "8h", 0.3681, 0.8681, 0], ["As", "4a", 0, 0, 0.25]]}}, "values": {"formation_energy_eV_per_atom": -0.857, "energy_above_hull_meV_per_atom": 15, "cohesive_energy_eV_per_atom": 5.31, "band_gap_eV": 0.0, "states_at_fermi_level_per_eV_per_atom": 0.85, "unenhanced_sommerfeld_coefficient_mJ_per_K2_per_mol_of_atoms": 2.01, "density_g_per_cm3": 5.0, "volume_Å3_per_atom": 15.38, "magnetic_order": "none", "dimensions_of_bonding": 3, "is_polar": false, "nearest_neighbours_Å": {"Si–Si": 2.42, "Ti–Si": 2.54, "Ti–As": 2.7}, "neighbours": {"Ti1": "4 Si at 2.54 Å, 2 As at 2.91 Å and 8 Ti at 2.99 Å", "Ti2": "3 Si (1 at 2.56 and 2 at 2.60 Å), 2 As at 2.70 Å and 11 Ti at 2.82 to 3.48 Å", "Si": "1 Si at 2.42 Å and 8 Ti (2 at 2.54, 2 at 2.56 and 4 at 2.60 Å)", "As": "10 Ti (8 at 2.70 and 2 at 2.91 Å)"}, "lowest_mixture_of_other_formulas": [{"formula": "Ti5Si3", "space_group": "P6_3/mcm", "share_of_atoms": 0.5, "formation_energy_eV_per_atom": -0.802, "structure_is_from": "the Materials Project"}, {"formula": "Ti5SiAs2", "space_group": "I4/mcm", "share_of_atoms": 0.5, "formation_energy_eV_per_atom": -0.942, "structure_is_from": "our own calculations"}], "energy_above_that_mixture_meV_per_atom": 15}, "notes_on_the_results": {"notes": ["The relaxed crystal is itself among the listed phases, one from Alexandria.", "No lower state came from starting with parallel or opposed spins."]}, "run_times": {"relaxation_and_ground_state": ["The learned potential PET-MAD, first guess at the structure, which DFT may not use (16 atoms): 17 s on 4 vCPUs (AMD EPYC).", "r²SCAN single point, 10 runs (16 atoms): from 25 s (147 k-points, light settings) to 91 s (147 k-points, spin-polarised, light settings) on 4 vCPUs (Intel Xeon), summing to 8.7 min.", "r²SCAN single point, 8 runs (spin-polarised, light settings): from 12 s to 31 s (both of those: 16 atoms, 147 k-points) on 16 vCPUs, summing to 2.5 min.", "r²SCAN relaxation (16 atoms, 144 k-points, 6 steps): 13 s on 16 vCPUs (Intel Xeon).", "r²SCAN single point with band energies (16 atoms, 200 k-points, bands at 90 k-points): 9 s on 16 vCPUs (AMD EPYC).", "Together these used 81 vCPU-minutes."]}}